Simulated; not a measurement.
{"formula": "Y2Sc2Rh", "space_group": "C2/c", "property": "magnetic moments under pressure", "method": {"name": "r²SCAN, from cells of slightly less and more volume with the shape and atoms relaxed, at 0 K", "program": "dft", "known_error": "In our tests of r²SCAN on three strongly magnetic metals, the net moment's fall with pressure was within 12% of the measured one in two of them, but three times too small in YFe₂, and in 29 crystals whose d ln m/d ln V was 1 or more, another meta-GGA found no magnetic order in half, and typically differed by a factor of two in the rest."}, "caution": "The crystal's structure or ground state is in some doubt; see the notes after the results.", "values": {"log_moment_slope_with_log_volume": 1.29, "hydrostatic_bulk_modulus_GPa": 52.7}, "structure": {"cell": {"a": 11.917, "b": 6.83, "c": 6.603, "beta": 107.52}, "sites": [["Y", "8f", 0.1463, 0.1004, 0.0874], ["Sc", "8f", 0.1157, 0.3886, 0.4824], ["Rh", "4e", 0, 0.6793, 0.25]], "relaxed_in": "r²SCAN", "starting_structure": "a calculated one from the Alexandria database"}, "ground_state": {"method": "r²SCAN", "program": "dft", "energy_above_hull_meV_per_atom": 79, "magnetic_order": "ferromagnetic"}, "notes_on_the_results": {"notes": ["With 2% less and more volume (steps of 0.02 in ln V), and the shape and atoms relaxed, in the same magnetic order, the pressure changes by +1.10 and −1.01 GPa, which is a bulk modulus of 52.7 GPa. Each 1% of volume changes a by 0.40%, b by 0.47% and c by 0.17%, and the angles too.", "The integral of the spin density's size, which is 0.24 μB per atom, changes by −2.86% when squeezed and by +2.29% when stretched, so d ln m/d ln V is 1.29. The net moment changes by −0.023 and +0.017 μB per formula unit.", "The remaining notes are on the crystal's structure and ground state.", "DFT often gives a metal weak moments that the real one lacks, so this one's may not be real."]}, "run_times": {"this_property": ["r²SCAN relaxation in a fixed cell, 7 runs (10 atoms, 384 k-points, spin-polarised): from 62 s (2 steps) to 2.9 min (4 steps) on 16 vCPUs (Intel Xeon), summing to 14 min."]}}